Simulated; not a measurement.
{"formula": "TlGaSe2", "space_group": "C2/c", "property": "relaxed structure and ground state", "method": {"name": "revPBE", "program": "dft", "in_general": "The crystal is relaxed with density functional theory in a plane-wave PAW code, using revPBE, a GGA functional, with spin. DFT starts from a learned potential's guess (PET-MAD or PET-OMat) where that lies near the starting structure, and from the starting structure too where the guess goes far. A few collinear magnetic orders are tried wherever a moment survives, and the relaxation keeps the starting symmetry unless such an order lowers it. All this is at 0 K, for perfectly ordered crystals, without zero-point energy, spin–orbit coupling, a Hubbard U or long-range dispersion forces.", "caveats": ["Spin–orbit coupling, which is left out, may narrow this gap. In our tests on 202 insulators with thallium, pooled over methods from PBE and r²SCAN to hybrids and G₀W₀, it took 0.15 eV off the gap in the median, and up to 1.0."]}, "structure": {"cell": {"a": 11.182, "b": 11.24, "c": 16.742, "beta": 100.3}, "sites": [["Tl", "8f", -0.0022, 0.1546, 0.4004], ["Tl", "8f", 0.1862, 0.4805, 0.1204], ["Ga", "8f", 0.1043, 0.1802, 0.6689], ["Ga", "8f", 0.1426, 0.4245, 0.8333], ["Se", "4e", 0, 0.4386, 0.25], ["Se", "4e", 0, 0.9518, 0.25], ["Se", "8f", 0.0336, 0.311, 0.9241], ["Se", "8f", 0.2005, 0.0483, 0.5793], ["Se", "8f", 0.2408, 0.1957, 0.2479]], "relaxed_in": "revPBE", "starting_structure": "a measured one from the Crystallography Open Database", "before_relaxation": {"space_group": "C2/c", "cell": {"a": 10.779, "b": 10.776, "c": 15.663, "beta": 99.99}, "sites": [["Tl", "8f", 0.0353, 0.1891, 0.386], ["Tl", "8f", 0.2156, 0.4377, 0.1136], ["Ga", "8f", 0.1, 0.191, 0.662], ["Ga", "8f", 0.145, 0.438, 0.839], ["Se", "4e", 0, 0.426, 0.25], ["Se", "4e", 0, 0.946, 0.25], ["Se", "8f", 0.048, 0.312, 0.938], ["Se", "8f", 0.207, 0.062, 0.571], ["Se", "8f", 0.238, 0.19, 0.248]]}}, "values": {"volume_Å3_per_atom": 32.35, "density_g_per_cm3": 5.54, "formation_energy_eV_per_atom": -0.583, "band_gap_eV": 1.68, "least_direct_gap_eV": 1.68, "magnetic_order": "none"}, "measured": ["The calculation began from the structure of COD 4000782 (Johnsen et al., Chemistry of Materials, 2011, doi:10.1021/cm200946y)."], "notes_on_the_results": {"notes": ["Relaxed TlGaSe₂: space group C2/c, 32 atoms in the primitive cell, 32.35 Å³ per atom, 5.54 g/cm³", "Neighbours: Tl1 has 5 Se at 3.24 to 3.62 Å [2 more Se at 4.07 Å]. Tl2 has 7 Se (3 at 3.27 to 3.38 and 4 at 3.79 to 3.92 Å) and 1 Ga at 3.83 Å [1 more Se at 4.68 Å]. Ga1 and Ga2 have 4 Se at 2.44 to 2.50 Å [GaSe₄ tetrahedron, angles 104 to 115°]. Se1 has 2 Ga at 2.46 Å (103° apart) and 2 Tl at 3.30 Å. Se2 has 2 Ga at 2.44 Å (105° apart) and 4 Tl (2 at 3.40 and 2 at 3.79 Å). Se3 and Se5 have 2 Ga at 2.45 to 2.47 Å (104° apart) and 3 Tl (2 at 3.27 to 3.49 and 1 at 3.84 to 3.92 Å). Se4 has 2 Ga at 2.49 and 2.50 Å (108° apart) and 3 Tl (1 at 3.24, 1 at 3.62 and 1 at 3.86 Å). The shortest Ga–Ga distance is 3.84 Å.", "DFT ends in this structure from the starting structure. From a learned potential's guess it ends with 20 of the 32 atoms over 0.15 Å from their places here, by up to 1.17 Å for Tl. That is 6 meV higher for all 32 atoms together.", "Formation energy: −0.583 eV per atom, from hcp Tl (space group P6_3/mmc), α-Ga (space group Cmce) and trigonal Se (space group P3_121).", "Magnetism: no moments survive from a start with parallel spins.", "Band gap (revPBE): 1.68 eV, direct, at Γ. Spin–orbit coupling, which is left out, may narrow this gap. In our tests on 202 insulators with thallium, pooled over methods from PBE and r²SCAN to hybrids and G₀W₀, it took 0.15 eV off the gap in the median, and up to 1.0."]}, "run_times": {"this_calculation": ["The learned potential PET-MAD, first guess at the structure, which DFT may not use (32 atoms): 17 s on 4 vCPUs (Intel Xeon).", "revPBE single point, 2 runs (32 atoms, 16 k-points, spin-polarised): 17 to 26 s each on 16 vCPUs (AMD EPYC).", "revPBE relaxation, 7 runs (32 atoms): from 27 s (9 k-points, 2 steps) to 1.8 min (16 k-points, 11 steps) on 16 vCPUs, summing to 6.2 min.", "revPBE single point with band energies, 3 runs (32 atoms, 12 k-points): from 12 s (bands at 11 k-points) to 67 s (bands at 15 k-points) on 16 vCPUs, summing to 1.8 min.", "Together these used 2.3 vCPU-hours."]}}